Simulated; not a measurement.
{"series": "Ions by the loss of Cl from GeHClₙ, in the gas", "what_changes": "the number of Cl ligands, n", "about": "These values are gathered from the members' own records, and the series may have further members that aren't given here. A pair of members is compared in the methods that have both. The methods disagree on it if two put it in opposite orders, each by more than any stated margin, and it's otherwise too close to tell if one is within that margin. Signs are counted likewise. A percentage is null where the mean size is within the margin. Agreement between methods doesn't show that they're right.", "quantities": [{"quantity": "the threshold at 0 K of dissociative attachment, with the electron on what is lost, in eV", "methods_and_checks": ["A threshold is the least energy that an electron has to bring for the parts at rest, with no barrier or resonance calculated, and a negative one means that the step gives out energy. Single points in PySCF, in a triple-zeta basis with diffuse functions (quadruple zeta for CCSD(T)), on ωB97X-D3(BJ) structures, with a shared spin–orbit shift and, unless the value is vertical, zero-point energy. A member may never have been made. Each ion has the lowest form that any start reached. Other isomers weren't searched for, and may lie lower. Thresholds of attachment aren't checked against measurements."], "members": [{"member": "e⁻ + GeHCl → GeH + Cl⁻", "ωB97M-V": 0.45, "PBE0-D3(BJ)": 0.52, "r²SCAN-D4": 0.5, "B2GP-PLYP-D3(BJ)": 0.49, "CCSD(T)": 0.45}, {"member": "e⁻ + GeHCl2 → GeHCl + Cl⁻", "ωB97M-V": -1.05, "PBE0-D3(BJ)": -0.83, "r²SCAN-D4": -0.77, "B2GP-PLYP-D3(BJ)": -0.94, "CCSD(T)": -1.0}], "agreement": {"margin": 0.05, "all methods": {"on_each_member's_sign": {"agree": 2, "disagree": 0}, "on_each_pair's_order": {"agree": 1, "disagree": 0}}, "PBE0-D3(BJ) against ωB97M-V": {"on_each_member's_sign": {"agree": 2, "disagree": 0}, "on_each_pair's_order": {"agree": 1, "disagree": 0}, "mean_difference": 0.145, "mean_absolute_difference_as_percent_of_the_mean_size": 19.3, "mean_absolute_difference_in_changes_between_members_as_percent_of_their_mean_size": 10.0}, "r²SCAN-D4 against ωB97M-V": {"on_each_member's_sign": {"agree": 2, "disagree": 0}, "on_each_pair's_order": {"agree": 1, "disagree": 0}, "mean_difference": 0.165, "mean_absolute_difference_as_percent_of_the_mean_size": 22.0, "mean_absolute_difference_in_changes_between_members_as_percent_of_their_mean_size": 15.3}, "B2GP-PLYP-D3(BJ) against ωB97M-V": {"on_each_member's_sign": {"agree": 2, "disagree": 0}, "on_each_pair's_order": {"agree": 1, "disagree": 0}, "mean_difference": 0.075, "mean_absolute_difference_as_percent_of_the_mean_size": 10.0, "mean_absolute_difference_in_changes_between_members_as_percent_of_their_mean_size": 4.7}, "CCSD(T) against ωB97M-V": {"on_each_member's_sign": {"agree": 2, "disagree": 0}, "on_each_pair's_order": {"agree": 1, "disagree": 0}, "mean_difference": 0.025, "mean_absolute_difference_as_percent_of_the_mean_size": 3.3, "mean_absolute_difference_in_changes_between_members_as_percent_of_their_mean_size": 3.3}}}, {"quantity": "the threshold at 0 K of dissociative ionisation, in eV", "methods_and_checks": ["A threshold is the least energy that an electron has to bring for the parts at rest, with no barrier or resonance calculated, and a negative one means that the step gives out energy. Single points in PySCF, in a triple-zeta basis with diffuse functions (quadruple zeta for CCSD(T)), on ωB97X-D3(BJ) structures, with a shared spin–orbit shift and, unless the value is vertical, zero-point energy. A member may never have been made. Each ion has the lowest form that any start reached. Other isomers weren't searched for, and may lie lower. The check that follows covers only the members that are marked as within it. On 16 measured thresholds of dissociative ionisation (of halomethanes, three hydrides and three carbonyls), ωB97M-V is off by a mean of 0.25 eV (2.1%), which passes the limit of 3% that was set beforehand, as do its trends."], "members": [{"member": "e⁻ + GeHCl → GeH⁺ + Cl + 2 e⁻", "ωB97M-V": 11.71, "PBE0-D3(BJ)": 11.88, "r²SCAN-D4": 12.07, "B2GP-PLYP-D3(BJ)": 11.73, "CCSD(T)": 11.75}, {"member": "e⁻ + GeHCl2 → GeHCl⁺ + Cl + 2 e⁻", "ωB97M-V": 11.9, "PBE0-D3(BJ)": 11.97, "r²SCAN-D4": 12.05, "B2GP-PLYP-D3(BJ)": 11.88, "CCSD(T)": 11.95}], "agreement": {"margin": 0.05, "all methods": {"on_each_member's_sign": {"agree": 2, "disagree": 0}, "on_each_pair's_order": {"agree": 0, "disagree": 0, "too_close_to_tell": 1}}, "PBE0-D3(BJ) against ωB97M-V": {"on_each_member's_sign": {"agree": 2, "disagree": 0}, "on_each_pair's_order": {"agree": 1, "disagree": 0}, "mean_difference": 0.12, "mean_absolute_difference_as_percent_of_the_mean_size": 1.0, "mean_absolute_difference_in_changes_between_members_as_percent_of_their_mean_size": 52.6}, "r²SCAN-D4 against ωB97M-V": {"on_each_member's_sign": {"agree": 2, "disagree": 0}, "on_each_pair's_order": {"agree": 0, "disagree": 0, "too_close_to_tell": 1}, "mean_difference": 0.255, "mean_absolute_difference_as_percent_of_the_mean_size": 2.2, "mean_absolute_difference_in_changes_between_members_as_percent_of_their_mean_size": 110.5}, "B2GP-PLYP-D3(BJ) against ωB97M-V": {"on_each_member's_sign": {"agree": 2, "disagree": 0}, "on_each_pair's_order": {"agree": 1, "disagree": 0}, "mean_difference": 0.0, "mean_absolute_difference_as_percent_of_the_mean_size": 0.2, "mean_absolute_difference_in_changes_between_members_as_percent_of_their_mean_size": 21.1}, "CCSD(T) against ωB97M-V": {"on_each_member's_sign": {"agree": 2, "disagree": 0}, "on_each_pair's_order": {"agree": 1, "disagree": 0}, "mean_difference": 0.045, "mean_absolute_difference_as_percent_of_the_mean_size": 0.4, "mean_absolute_difference_in_changes_between_members_as_percent_of_their_mean_size": 5.3}}}, {"quantity": "the threshold at 0 K of dissociative attachment, with the electron on what remains, in eV", "methods_and_checks": ["A threshold is the least energy that an electron has to bring for the parts at rest, with no barrier or resonance calculated, and a negative one means that the step gives out energy. Single points in PySCF, in a triple-zeta basis with diffuse functions (quadruple zeta for CCSD(T)), on ωB97X-D3(BJ) structures, with a shared spin–orbit shift and, unless the value is vertical, zero-point energy. A member may never have been made. Each ion has the lowest form that any start reached. Other isomers weren't searched for, and may lie lower. Thresholds of attachment aren't checked against measurements."], "members": [{"member": "e⁻ + GeHCl → GeH⁻ + Cl", "ωB97M-V": 2.97, "PBE0-D3(BJ)": 2.82, "r²SCAN-D4": 2.72, "B2GP-PLYP-D3(BJ)": 2.92, "CCSD(T)": 2.82}, {"member": "e⁻ + GeHCl2 → GeHCl⁻ + Cl", "ωB97M-V": 1.29, "PBE0-D3(BJ)": 1.35, "r²SCAN-D4": 1.38, "B2GP-PLYP-D3(BJ)": 1.32, "CCSD(T)": 1.24}], "agreement": {"margin": 0.05, "all methods": {"on_each_member's_sign": {"agree": 2, "disagree": 0}, "on_each_pair's_order": {"agree": 1, "disagree": 0}}, "PBE0-D3(BJ) against ωB97M-V": {"on_each_member's_sign": {"agree": 2, "disagree": 0}, "on_each_pair's_order": {"agree": 1, "disagree": 0}, "mean_difference": -0.045, "mean_absolute_difference_as_percent_of_the_mean_size": 4.9, "mean_absolute_difference_in_changes_between_members_as_percent_of_their_mean_size": 12.5}, "r²SCAN-D4 against ωB97M-V": {"on_each_member's_sign": {"agree": 2, "disagree": 0}, "on_each_pair's_order": {"agree": 1, "disagree": 0}, "mean_difference": -0.08, "mean_absolute_difference_as_percent_of_the_mean_size": 8.0, "mean_absolute_difference_in_changes_between_members_as_percent_of_their_mean_size": 20.2}, "B2GP-PLYP-D3(BJ) against ωB97M-V": {"on_each_member's_sign": {"agree": 2, "disagree": 0}, "on_each_pair's_order": {"agree": 1, "disagree": 0}, "mean_difference": -0.01, "mean_absolute_difference_as_percent_of_the_mean_size": 1.9, "mean_absolute_difference_in_changes_between_members_as_percent_of_their_mean_size": 4.8}, "CCSD(T) against ωB97M-V": {"on_each_member's_sign": {"agree": 2, "disagree": 0}, "on_each_pair's_order": {"agree": 1, "disagree": 0}, "mean_difference": -0.1, "mean_absolute_difference_as_percent_of_the_mean_size": 4.7, "mean_absolute_difference_in_changes_between_members_as_percent_of_their_mean_size": 6.0}}}]}